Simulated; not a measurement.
{"formula": "Np(P2S6)2", "space_group": "I4_1/a", "property": "surface energy and band edges", "of": {"face": "(1 0 0)", "termination": "PS, with S at 0.15 Å beneath it as cut"}, "method": {"name": "r²SCAN on a slab, with HSE06 for the band edges that are marked so", "program": "dft", "known_error": "Magnets with a gap are untested, and on ten faces of other crystals ionisation energies were on average 0.8 eV too low in r²SCAN and 0.4 eV off in HSE06, and up to 1.7 and 1.1 too low."}, "notes": ["The slab was started in the crystal's magnetic order, and no other was tried at the face.", "Its f electrons can settle in other orbitals than the crystal's, which isn't checked directly. In our tests that moved a metal's surface energy by about 0.1 J/m², and made an oxide's far too high.", "The moments are sizes, for each element's outermost atoms, however deep those lie. Each is within a sphere whose radius is about 0.4 of its atom's shortest bond, so a change in that bond at the face changes the value by that alone.", "The cut breaks 3.1 P–S (2.12 Å) bonds per nm², for the two new faces together.", "The slab's atoms weren't shaken in DFT, so any distortion that orders the orbitals at the face may have been missed. In our tests with a U on six faces whose ions have a choice of orbitals, shaking lowered two surface energies, by 12 and 23%.", "The slab is bare and stoichiometric. A learned potential (PET-OMat) chose its cut and starting positions, from which r²SCAN relaxed it, with its middle held. A reconstruction may have been missed.", "The remaining notes are on the crystal's structure and ground state.", "A partly filled 5f shell has several states in r²SCAN, and a calculation can end in one that is up to 0.1 eV per atom above the lowest, with another gap and another ranking of the magnetic orders.", "The ground state's moments on neptunium are the spins alone, without the orbital moments that spin–orbit coupling brings. The real moments on neptunium, and their order, may be quite different, or they may vanish.", "r²SCAN puts the filled 5f levels of neptunium too high and the empty ones too low, so the real gap may be much wider than r²SCAN's.", "With spin–orbit coupling a gap in r²SCAN is usually too narrow, so it needn't be nearer the real one than the gap without.", "r²SCAN can choose the wrong magnetic order, or give one to a crystal that really has none."], "caution": "Some of these results are doubtful; see the notes after them.", "values": {"surface_energy_J_per_m2": 0.13, "ionisation_energy_eV": 6.63, "electron_affinity_eV": 5.39, "ionisation_energy_hse06_eV": 7.07, "electron_affinity_hse06_eV": 4.83, "gap_at_face_eV": 1.23, "tensile_surface_stress_averaged_over_directions_N_per_m": 0.1, "outer_atoms_move_out_from_slab_middle_A": {"S": -0.15, "P": -0.14}, "moment_within_spheres_of_topmost_atoms_μB": {"Np": 2.95}, "their_moment_within_spheres_in_the_crystal_μB": {"Np": 2.97}}, "structure": {"origin_choice": 2, "cell": {"a": 13.167, "c": 9.862}, "sites": [["Np", "4a", 0, 0.25, 0.125], ["P", "16f", 0.0063, 0.0662, 0.3807], ["S", "16f", 0.0635, 0.4194, 0.5745], ["S", "16f", 0.0833, 0.3665, 0.9034], ["S", "16f", 0.0919, 0.4282, 0.2267]], "relaxed_in": "r²SCAN", "starting_structure": "a measured one from the Crystallography Open Database", "slab": {"atoms": 102, "thickness_A": 19.8, "surface_cell": {"a": 9.86, "b": 13.17, "gamma": 90.0}}}, "ground_state": {"method": "r²SCAN", "program": "dft", "energy_above_hull_meV_per_atom": 0, "magnetic_order": "ferromagnetic", "kind_of_order_is_decided_in_this_method": false}, "notes_on_the_results": {"notes": ["Relaxing moves S atoms by up to 1.3 Å, so the values are of a face that has rearranged, and may no longer end as it was cut.", "The face is weakly bound and r²SCAN lacks long-range dispersion forces, so its surface energy may be too low.", "The values leave out spin–orbit coupling, which takes the crystal's gap from 1.23 to 0.50 eV, and can move both band edges.", "The remaining notes are on the crystal's structure and ground state.", "Its volume ends 6% larger than in the measured structure from which it began, which is beyond the usual error.", "The magnetic order is undecided, since the lowest states are too close to rank with confidence. The spins lie 7.0 Å or more apart and hardly couple, so they would be paramagnetic at all but the lowest temperatures."]}, "run_times": {"this_property": ["The learned potential PET-OMat, first guess at the structure, which DFT may not use (34 atoms): 15 s on 4 vCPUs (AMD EPYC).", "The learned potential PET-OMat, screening and relaxations of candidate slabs, 4 runs: from 2.0 min (at most 96 atoms, 1 face) to 13 min (at most 200 atoms, 12 faces) on 16 vCPUs (AMD EPYC), summing to 22 min.", "r²SCAN relaxation in a fixed cell, 6 runs (4 k-points, spin-polarised, cell with vacuum): from 17 min (68 atoms, 8 steps) to 82 min (102 atoms, 9 steps) on 16 vCPUs (AMD EPYC), summing to 5.5 h.", "r²SCAN single point, 12 runs (spin-polarised): from 73 s (34 atoms, 18 k-points) to 11 min (102 atoms, 6 k-points, cell with vacuum) on 16 vCPUs (AMD EPYC), summing to 64 min.", "r²SCAN single point with band energies, 4 runs (spin-polarised): from 56 s (34 atoms, 3×3×3 k-mesh, bands at 1 k-point) to 21 min (102 atoms, 6 k-points, bands at 14 k-points, cell with vacuum) on 16 vCPUs (AMD EPYC), summing to 55 min.", "HSE06 single point with band energies, 2 runs (34 atoms, 3×3×3 k-mesh, bands at 2 k-points, spin-polarised): 11 to 13 min each on 32 vCPUs (AMD EPYC).", "PBEsol+U single point, 2 runs (34 atoms, 2×2×2 k-mesh, spin-polarised): 56 to 77 s each on 4 vCPUs (AMD EPYC).", "PBEsol+U search for the lowest filling of the orbitals (34 atoms, 2×2×2 k-mesh, spin-polarised, light settings): 4.8 min on 4 vCPUs (AMD EPYC).", "HSE06 single point, 3 runs (68 atoms, spin-polarised, cell with vacuum): from 2.0 h (2 k-points) to 3.3 h (4 k-points) on 32 vCPUs (AMD EPYC), summing to 8.2 h.", "Together these used 400 vCPU-hours.", "These runs were for 3 cuts of its faces together."]}}